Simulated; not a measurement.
{"formula": "CoMn2Te4", "space_group": "C2/m", "property": "orbital make-up of the electronic states", "method": {"name": "r²SCAN, with Löwdin's projections of the states", "program": "our DFT code", "known_error": "In our tests on 61 crystals, our DFT code and VASP agreed within 0.05 eV on a centre and 1 point on a share nine times in ten, but another choice of orbitals often changes a share by 10 to 60% of itself, and typically moves a centre by 0.1 eV, or by 0.3 for an early metal's d and 0.7 for a metal's p."}, "notes": ["Our DFT code projects the states on free atoms' orbitals, made orthogonal by Löwdin's method, and our own script averages over energy, so counts and shares are approximate.", "A shell's centre is the mean energy of the middle 80% of its filled states, over all its element's atoms, and its marks are the means around their 10% and 90% points. Its count includes its share of the bonds, so a formally empty shell has one too.", "Energies are from the Fermi level, and states are counted down to −12 eV, or −17 for Te 5s and Te 5p. A shell may have gaps between its marks, so its centre is a mean and needn't be a level. Weight in a distant band can pull a mark far out, and the centre too.", "Densities of states are of both spins, and are converged to about 5%, except beside narrow peaks and in dips. Those at the Fermi level are averaged over about 0.1 eV, so beside a steep edge they take in its tail.", "The rest of the states lies in shells that aren't named, such as most elements' outer s, or in no orbital, as between the atoms. Most metals' empty p shells aren't projected on, so their neighbours' counts and shares take in part of that weight.", "These states are calculated without spin–orbit coupling, which would split Te 5p.", "The remaining notes are on the crystal's structure and ground state.", "r²SCAN can give a metal moments that are too large, or that the real one lacks, and can choose the wrong order."], "values": {"filled_shells": {"Co 3d": {"electrons_per_atom": 7.9, "centre_eV": -1.91, "lower_mark_eV": -3.9, "upper_mark_eV": -0.8}, "Mn 3d": {"electrons_per_atom": 5.5, "centre_eV": -3.61, "lower_mark_eV": -4.8, "upper_mark_eV": -1.8}, "Te 5s": {"electrons_per_atom": 1.9, "centre_eV": -11.67, "lower_mark_eV": -12.6, "upper_mark_eV": -8.2}, "Te 5p": {"electrons_per_atom": 4.5, "centre_eV": -3.34, "lower_mark_eV": -5.6, "upper_mark_eV": -0.9}}, "states_at_the_fermi_level_per_eV_per_atom": 0.37, "mean_states_per_eV_per_atom_in_ranges_from_the_fermi_level": {"−1.5 to 0 eV": 0.67, "−0.3 to 0 eV": 0.41, "0 to 0.3 eV": 0.35, "0 to 1.5 eV": 0.61}, "shares_at_the_fermi_level_percent": {"Te 5p": 67, "Co 3d": 14, "Mn 3d": 11, "Te 5s": 2, "the rest": 6}, "states_at_the_fermi_level_per_eV_per_atom_of_its_element": {"Co 3d": 0.35, "Mn 3d": 0.15, "Te 5s": 0.011, "Te 5p": 0.44}}, "structure": {"cell": {"a": 13.463, "b": 4.095, "c": 6.984, "beta": 120.92}, "sites": [["Co", "2a", 0, 0, 0], ["Mn", "4i", 0.2539, 0, 0.2702], ["Te", "4i", 0.1128, 0, 0.4479], ["Te", "4i", 0.3767, 0, 0.0387]], "relaxed_in": "r²SCAN", "starting_structure": "a calculated one from the Alexandria database"}, "ground_state": {"method": "r²SCAN", "program": "our DFT code", "energy_above_hull_meV_per_atom": 85, "magnetic_order": "ferromagnetic"}, "notes_on_the_results": {"notes": ["Within 1.5 eV of the Fermi level the density of states, per eV and atom and averaged over about 0.1 eV, is highest (1.17) at −1.00 eV. Within 1.5 eV of the Fermi level it is lowest (0.31) at +0.50 eV."]}, "run_times": {"this_property": ["Our DFT code, r²SCAN single point with density of states (7 atoms, 486 k-points, 3,179-point k-mesh for the density of states, spin-polarised): 1.9 min on 16 vCPUs (AMD EPYC)."]}}